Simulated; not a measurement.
{"formula": "ZrO2", "space_group": "Pnma", "property": "lattice thermal conductivity", "of": {"temperature_K": 300}, "method": {"name": "the phonons' Boltzmann equation with three-phonon, four-phonon and isotope scattering, and wave-like tunnelling between branches, on forces from r²SCAN", "program": "The DFT code, phono3py 4.13 and FourPhonon 1.3, with our own scripts for the force constants", "known_error": "In our test of r²SCAN near 300 K on 44 crystals that are bonded in three dimensions, it lay typically 13% above single crystals' measured values and 50% above polycrystals', and one in ten was off by a factor of 2."}, "notes": ["The conductivity is a mean over directions, for the perfect lattice as it is at 0 K, whether or not that survives to this temperature.", "The force constants were fitted to the forces in 118 randomly displaced supercells, with Born charges found by perturbation theory with r²SCAN.", "The strongest bonds set the cubic forces' share, which says little of a loosely held atom.", "The carriers' medians are weighted by the heat that each mode carries, and that of the free path needn't be the product of the other two. These medians follow whichever modes still carry the heat, so more scattering can raise them.", "Branches are counted from the lowest at each wavevector.", "The phonons' mesh has 715 wavevectors, and a listed mode's share of the heat is that of all its equivalent wavevectors together. The modes nearest Γ also stand for the longer waves that the mesh misses, so their shares, and those of the lowest frequencies, depend on the mesh.", "Tunnelling between branches is in the conductivity, and is left out of the shares of the heat and of the medians.", "An element's sites are numbered in the order in which the structure lists them.", "Wavevectors q are in the reciprocal axes of the conventional cell.", "The remaining notes are on the crystal's structure and ground state.", "The gap in r²SCAN is typically 20 to 30% too narrow, by our tests."], "structure": {"cell": {"a": 10.593, "b": 3.491, "c": 3.836}, "sites": [["Zr", "4c", 0.134, 0.25, 0.086], ["O", "4c", 0.2173, 0.25, 0.595], ["O", "4c", 0.4604, 0.25, 0.7077]], "relaxed_in": "r²SCAN", "starting_structure": "a calculated one from the Open Quantum Materials Database"}, "values": {"conductivity_W_per_m_K": 12, "conductivity_by_axis_W_per_m_K": {"a": 10, "b": 15, "c": 12}, "isotopically_pure_conductivity_W_per_m_K": 12, "conductivity_in_100_nm_grains_W_per_m_K": 7.8, "conductivity_by_axis_within_one_100_nm_grain_W_per_m_K": {"a": 6.8, "b": 9.2, "c": 7.4}, "frequency_below_which_heat_is_carried_in_100_nm_grains_cm-1": {"50%": 121, "90%": 342}, "percent_of_heat_by_the_lowest_three_branches_in_100_nm_grains": 43, "lattice_thermal_diffusivity_mm2_per_s": 4.7, "isochoric_heat_capacity_MJ_per_m3_K": 2.62, "heat_carriers": {"median_free_path_nm": 36, "median_speed_km_per_s": 3.8, "median_lifetime_ps": 8.3, "percent_of_heat_capacity_that_carries_half_the_heat": 1.2}, "frequency_below_which_heat_is_carried_cm-1": {"50%": 86, "90%": 250}, "percent_of_heat_by_frequency_cm-1": {"0 to 50": 26, "50 to 100": 31, "100 to 150": 17, "150 to 200": 10, "200 to 250": 6, "250 to 300": 2, "300 to 350": 2, "350 to 400": 2, "over 400": 4}, "percent_of_heat_by_branch": {"1": 17, "2": 26, "3": 17, "4": 8, "5": 7, "6": 3, "7 to 36": 22}, "modes_that_carry_the_most_heat": [{"branch": 2, "at": "q = (0, 1/13, 0)", "equivalent_wavevectors": 2, "frequency_cm-1": 32, "speed_km_per_s": 4.2, "lifetime_ps": 230, "percent_of_heat": 5.4}, {"branch": 2, "at": "q = (0, 0, 1/11)", "equivalent_wavevectors": 2, "frequency_cm-1": 33, "speed_km_per_s": 3.9, "lifetime_ps": 160, "percent_of_heat": 3.4}, {"branch": 1, "at": "q = (1/5, 1/13, 0)", "equivalent_wavevectors": 4, "frequency_cm-1": 35, "speed_km_per_s": 3.9, "lifetime_ps": 100, "percent_of_heat": 3.3}, {"branch": 3, "at": "q = (0, 0, 1/11)", "equivalent_wavevectors": 2, "frequency_cm-1": 51, "speed_km_per_s": 6.3, "lifetime_ps": 46, "percent_of_heat": 2.6}, {"branch": 2, "at": "q = (1/5, 1/13, 1/11)", "equivalent_wavevectors": 8, "frequency_cm-1": 51, "speed_km_per_s": 4.7, "lifetime_ps": 28, "percent_of_heat": 2.5}, {"branch": 3, "at": "q = (1/5, 0, 0)", "equivalent_wavevectors": 2, "frequency_cm-1": 45, "speed_km_per_s": 6.1, "lifetime_ps": 63, "percent_of_heat": 2.5}, {"branch": 2, "at": "q = (1/5, 1/13, 0)", "equivalent_wavevectors": 4, "frequency_cm-1": 44, "speed_km_per_s": 4.5, "lifetime_ps": 52, "percent_of_heat": 2.2}, {"branch": 2, "at": "q = (1/5, 0, 1/11)", "equivalent_wavevectors": 4, "frequency_cm-1": 39, "speed_km_per_s": 4.0, "lifetime_ps": 55, "percent_of_heat": 2.0}], "heat_capacity_weighted_anharmonic_linewidth_percent_of_frequency": 1.8, "cubic_forces_at_classical_thermal_displacements_percent_of_harmonic": 12, "four_phonon_percent_of_heat_carrying_phonons_scattering": 4, "tunnelling_percent_of_conductivity": 3}, "measured": ["Measured on ZrO2 (cubic, Fm-3m): thermal conductivity 2 W/(m K) (ceramic).", "Measured on ZrO2 (phase not stated): thermal conductivity 0.0195 W/(cm K) (ceramic, 298 K).", "Measured on ZrO2 (phase not stated): thermal conductivity 2 W/(m K) (273 to 1473 K).", "Measured on ZrO2 (phase not stated): thermal conductivity 1.97 W/(m K) (crucible material).", "Measured on ZrO2 (phase not stated): thermal conductivity 2 W/(m K) (typical value).", "Measured on ZrO2 (phase not stated): thermal conductivity 1.98 W/(m K) (ceramic)."], "ground_state": {"method": "r²SCAN", "program": "dft", "energy_above_hull_meV_per_atom": 21, "magnetic_order": "none"}, "notes_on_the_results": {"notes": ["The conductivity would be 4% higher without four-phonon scattering, and 1% lower in the relaxation-time approximation.", "Our own correction for the longest sound waves, which phono3py's mesh samples poorly, gives 13% of the conductivity.", "The grains' walls are taken to scatter every phonon. The conductivity in grains includes 0.38 W/(m K) of tunnelling, which was calculated again with the walls' scattering added to the modes' widths. The values by axis within one grain include tunnelling.", "Tunnelling isn't calculated again for the mean values without four-phonon scattering and with one isotope of each element, but is held at 0.38 W/(m K).", "By the fitted force constants, the lowest optical mode at Γ is 61 cm⁻¹, moving the atoms mostly along c, with 83% of its kinetic energy on Zr and 17% on O (15% on O1); and the lowest mode of the waves that double the cell, at q = (1/2, 0, 0), is 39 cm⁻¹, moving the atoms mostly along c, with 77% of its kinetic energy on Zr and 23% on O (14% on O1). Under 40 cm⁻¹ the fit can be off by tens of cm⁻¹, and can hide a weak instability. A mode can be low because its atoms are heavy, so these shares needn't show which atom is held most loosely.", "A separate calculation of its harmonic spectrum, by frozen waves, found no imaginary mode at its own wavevectors.", "The remaining notes are on the crystal's structure and ground state.", "The crystal lies 21 meV per atom above another structure of this formula, a measured one (COD 2300296) in space group P2_1/c."]}, "run_times": {"this_property": ["Drawing of randomly displaced supercells: 2 s on 4 vCPUs (Intel Xeon).", "r²SCAN single point, 64 runs: from 5 s (60 atoms, 2×2×2 k-mesh) to 16 s (48 atoms, 12 k-points) on 16 vCPUs, summing to 10 min.", "r²SCAN single point, 58 runs: from 8 s (60 atoms, 3 k-points) to 42 s (36 atoms, 16 k-points) on 4 vCPUs, summing to 20 min.", "r²SCAN DFPT permittivity and Born charges with their ground state (12 atoms, 72 k-points, further k-points of its own for the field's response): 7 s on 16 vCPUs (Intel Xeon).", "phono3py and FourPhonon, phonon Boltzmann transport with three-phonon scattering and randomly sampled four-phonon processes, after a fit of force constants to given forces (12 atoms, 715 three-phonon q-points): 3.9 min on 16 vCPUs (AMD EPYC).", "Together these used 5.1 vCPU-hours."]}}